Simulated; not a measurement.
{"formula": "Ba3InGaSn2", "space_group": "Imm2", "property": "band gap", "method": {"name": "HSE06, without phonons or spin–orbit coupling", "program": "dft", "known_error": "In our tests HSE06 closed several narrow gaps, of up to 0.3 eV, and an optical one of 0.75 eV. A zero can also be false where the real crystal has a lower symmetry."}, "values": {"band_gap_eV": 0.0, "band_gap_with_spin_orbit_eV": null}, "structure": {"cell": {"a": 4.677, "b": 5.259, "c": 20.936}, "sites": [["Ba", "2a", 0, 0, 0], ["Ba", "2a", 0, 0, 0.3634], ["Ba", "2b", 0, 0.5, 0.6776], ["In", "2b", 0, 0.5, 0.24], ["Ga", "2b", 0, 0.5, 0.1152], ["Sn", "2a", 0, 0, 0.5435], ["Sn", "2a", 0, 0, 0.8207]], "relaxed_in": "r²SCAN", "starting_structure": "a calculated one from the Open Quantum Materials Database"}, "ground_state": {"method": "r²SCAN", "program": "dft", "energy_above_hull_meV_per_atom": 15, "band_gap_eV": 0.0, "band_gap_with_spin_orbit_eV": 0.0, "magnetic_order": "none"}, "notes_on_the_results": {"notes": ["HSE06 with spin–orbit coupling wasn't run, since so plain a metal would have no gap with it either."]}, "run_times": {"this_property": ["HSE06 single point with band energies (7 atoms, 64 k-points, bands at 7 k-points): 30 s on 16 vCPUs (AMD EPYC)."]}}